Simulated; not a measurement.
{"formula": "BaFe(PO4)F2", "space_group": "P2_1/c", "property": "effective masses", "method": {"name": "r²SCAN+U without spin–orbit coupling or phonons, as the bare bands' conductivity masses, averaged over each edge's carriers at 300 K", "program": "The DFT code and BoltzTraP2 26.3.1"}, "notes": ["A carrier's mass is the harmonic mean over directions.", "The distance to the next band is the least at one k-point, among the states within 0.1 eV of the edge.", "The moments are held in their order, which a real crystal may have lost at 300 K. Another order, even of nearly the same energy, can halve or double a heavy mass.", "Values are capped at 50 mₑ. A heavier mass is only rough, and the interpolation's noise can make it far too light.", "These masses can depend strongly on the U, and with the same U two codes differed by a quarter in one of our tests. Real carriers in such a crystal may hop as small polarons, which are left out.", "The remaining notes are on the crystal's structure and ground state.", "In our tests on oxides, the gap in r²SCAN with a U missed measured ones by 0.5 eV on average, and was about as often too wide as too narrow.", "r²SCAN+U can choose the wrong magnetic order, or give one to a crystal that really has none."], "caution": "Some of these results are doubtful; see the notes after them.", "structure": {"cell": {"a": 5.243, "b": 12.789, "c": 7.951, "beta": 117.95}, "sites": [["Ba", "4e", 0.1438, 0.2026, 0.687], ["Fe", "2a", 0, 0, 0], ["Fe", "2d", 0.5, 0, 0.5], ["P", "4e", 0.3714, 0.6129, 0.3051], ["O", "4e", 0.227, 0.5965, 0.4331], ["O", "4e", 0.2764, 0.7176, 0.204], ["O", "4e", 0.2947, 0.1155, 0.0602], ["O", "4e", 0.3033, 0.5225, 0.1607], ["F", "4e", 0.1759, 0.5543, 0.7653], ["F", "4e", 0.3381, 0.1389, 0.4482]], "relaxed_in": "r²SCAN+U (U = 2.5 eV on Fe)", "starting_structure": "a calculated one from the Materials Project"}, "values": {"electron_mass_mₑ": "over 50", "electron_masses_by_direction_mₑ": {"at 16° from c": "over 50", "at 16° from the normal to the bc plane": "over 50", "along b": "over 50"}, "electron_density_of_states_mass_mₑ": 28, "effective_density_of_conduction_states_at_300_K_per_cm3": 3.6e+21, "distance_to_the_next_conduction_band_of_its_spin_eV": 0.0, "hole_mass_mₑ": 6.3, "hole_masses_by_direction_mₑ": {"along [10−1]": 4.2, "along b": 7.9, "at 24° from the normal to the bc plane": 9.0}, "hole_density_of_states_mass_mₑ": 4.7, "effective_density_of_valence_states_at_300_K_per_cm3": 2.6e+20, "distance_to_the_next_valence_band_of_its_spin_eV": 0.0}, "ground_state": {"method": "r²SCAN+U", "program": "dft", "energy_above_hull_meV_per_atom": 0, "magnetic_order": "antiferromagnetic"}, "notes_on_the_results": {"notes": ["Electrons: 70 mₑ at 16° from c, 230 at 16° from the normal to the bc plane and 1300 along b, with a harmonic mean of 160. Their density-of-states mass, with all bands and valleys, is 27.6 mₑ. At the edge's own wavevector, the next band of its spin lies 0.01 eV higher. Among the states within 0.1 eV of the edge, that vertical distance falls to zero.", "The magnetic cell is twice as large as the crystal's primitive cell. That folds the bands, so the next band can be the same one, brought from another wavevector."], "on_the_method": {"known_error": "We have no test on magnets or on bands as narrow as its electrons' and holes', whose masses depend strongly on the functional and the U, and whose real carriers often hop as small polarons."}}, "run_times": {"this_property": ["r²SCAN+U single point with band energies, 7 runs (72 atoms, 54 k-points, spin-polarised): from 1.9 min (bands at 5 k-points) to 12 min (bands at 160 k-points) on 16 vCPUs (AMD EPYC), summing to 57 min.", "BoltzTraP2, band interpolation and Boltzmann transport (72 atoms, 48 bands, 151 irreducible k-points): 7 s on 4 vCPUs (AMD EPYC).", "Together these used 15 vCPU-hours."]}}